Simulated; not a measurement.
{"formula": "CsBiMnCl6", "space_group": "P312", "property": "refractive index and optical absorption", "method": {"name": "r²SCAN+U+rVV10 by independent particles, moved to HSE06's gap, without excitons, local fields, phonons or spin–orbit coupling", "program": "dft", "known_error": "We have no test on magnets, and in our tests on 54 other crystals with direct gaps over 1.2 eV, it missed the refractive index measured below the gap by 3% on average."}, "notes": ["In a magnet one shift for all transitions is crude, and those within an ion's own shell, which colour many such crystals, are missing. If p, d or f levels of Bi form a band edge, spin–orbit coupling mixes them, which can shrink the spread between polarisations.", "Spin–orbit coupling, which is left out, narrows the band gap by an estimated 1.10 eV, and may move the onsets by as much.", "The onsets share the error of HSE06's gap. In our tests on 44 magnetic insulators of 3d metals, HSE06 missed the measured gap, mostly an edge of absorption, by 0.7 eV on average, and was usually too wide.", "Coordinates of k are in the reciprocal axes of the conventional cell.", "The remaining notes are on the crystal's structure and ground state.", "In our tests on five chlorides and bromides, the gap in r²SCAN with a U was up to 1.5 eV too narrow.", "With spin–orbit coupling a gap in r²SCAN+U+rVV10 is usually too narrow, so it needn't be nearer the real one than the gap without.", "r²SCAN+U+rVV10 can choose the wrong magnetic order, or give one to a crystal that really has none."], "caution": "The crystal's structure or ground state is in some doubt; see the notes after the results.", "structure": {"cell": {"a": 6.84, "c": 7.598}, "sites": [["Cs", "1a", 0, 0, 0], ["Bi", "1d", "1/3", "2/3", 0.5], ["Mn", "1f", "2/3", "1/3", 0.5], ["Cl", "6l", 0.3822, 0.0188, 0.3017]], "relaxed_in": "r²SCAN+U+rVV10 (U = 1.7 eV on Mn)", "starting_structure": "a calculated one from the Alexandria database"}, "values": {"refractive_index_at_long_wavelengths": 1.78, "electronic_permittivity": 3.15, "refractive_index_at_589_nm": 1.82, "refractive_index_at_589_nm_by_polarisation": {"across c": 1.83, "along c": 1.79}, "birefringence_at_long_wavelengths": 0.032, "birefringence_at_589_nm": 0.038, "abbe_number": 25, "onset_of_direct_absorption_at_1_per_μm_eV": 4.85, "onset_above_band_gap_eV": 0.06, "onset_of_direct_absorption_at_10_per_μm_eV": 5.26, "direct_absorption_at_589_nm_per_μm": 0, "efficiency_of_an_ideal_solar_cell_0.5_μm_thick_by_direct_absorption_percent": 0.0}, "ground_state": {"method": "r²SCAN+U+rVV10", "program": "dft", "energy_above_hull_meV_per_atom": 38, "magnetic_order": "ferromagnetic", "kind_of_order_is_decided_in_this_method": false}, "notes_on_the_results": {"notes": ["Every transition is moved up by 0.71 eV, which makes the least direct gap 4.83 eV, as in HSE06. The band gap in HSE06 is 4.79 eV, and without phonons nothing is absorbed between the two.", "The transition across r²SCAN+U+rVV10's least direct gap, at a point near k = (0, 0, 0.42), is allowed: its Kane energy 2|p|²/m is 1.30 eV, as a mean over polarisations (1.9 across c and 0.00 along c). That is summed over the 2 transitions within about 0.03 eV of the lowest.", "Some polarisation reaches 1 per μm at 4.84 eV, and at 5.10 eV all of them do, a spread of 0.26 eV. By axis, it is first reached at 4.84 eV across c and 5.10 eV along c.", "Up to 12 eV, the mean ε₂, smoothed by 0.1 eV, has peaks of 5.4 at 5.6 eV, 4.7 at 6.7 eV and 1.8 at 8.8 eV.", "The remaining notes are on the crystal's structure and ground state.", "The magnetic order is undecided, since the lowest states are too close to rank with confidence.", "The gap depends on the order: in r²SCAN+U+rVV10 and on the same k-points, another state, with opposed spins and no net moment, has a gap that is 0.06 eV wider."]}, "run_times": {"this_property": ["HSE06 single point with band energies (9 atoms, 3×3×3 k-mesh, bands at 7 k-points, spin-polarised): 48 s on 16 vCPUs (AMD EPYC).", "r²SCAN+U+rVV10 single point with independent-particle optics (9 atoms, 192 k-points, 101 bands, k·p interpolation between the k-points, spin-polarised): 29 s on 16 vCPUs (AMD EPYC).", "r²SCAN+U+rVV10 single point with independent-particle optics (9 atoms, 192 k-points, 1 k-point for the optics, 31 empty bands, spin-polarised): 71 s on 16 vCPUs (Intel Xeon).", "Together these used 39 vCPU-minutes."]}}